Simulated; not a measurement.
{"formula": "Li2MgFeF6", "space_group": "P1", "property": "relaxed structure and formation energy", "method": {"name": "r²SCAN+U (U = 2.5 eV on Fe)", "program": "dft", "known_error": "On oxides and halides with a U in our tests, it missed measured formation enthalpies by 0.03 eV per atom and volumes by 1% on average. Its competing phases and elements may have used any of our builds. Put on one zero, their energies agreed within 0.13 meV per atom in nine of ten, but about one magnetic run in fifty ended in another state."}, "notes": ["A learned potential took the relaxation's first steps, and DFT finished it. No distortion of lower symmetry was looked for, except any that an order of spins or orbitals brings, so the crystal may be unstable against one.", "The hull is built from a list of measured and predicted phases of these elements, in the same method. Most of those were relaxed by a learned potential and then loosely by DFT, which in a few left the potential's cell as it was.", "The energies of the metals with a U, and of O₂, F₂ and Cl₂, each have a shift that is fitted to measured formation enthalpies.", "In our tests on fluorides of Cr and Co, the method favoured the metal's higher valence by about 0.2 eV per metal atom, which bears on the energy above the hull.", "A label such as Li1 counts that element's sites, in the structure's order.", "The formation energy is relative to bcc Li, hcp Mg, Fe's fitted energy and F₂'s fitted energy.", "Our list of phases has no other structure of this formula, so none was compared.", "In our tests on five chlorides and bromides, the gap in r²SCAN with a U was up to 1.5 eV too narrow. We have tested no fluoride, whose gap may be several eV too narrow.", "r²SCAN+U can choose the wrong magnetic order, or give one to a crystal that really has none."], "caution": "Some of these results are doubtful; see the notes after them.", "values": {"formation_energy_eV_per_atom": -3.165, "energy_above_hull_meV_per_atom": 24, "band_gap_eV": 3.61, "gap_is_direct": false, "least_direct_gap_eV": 3.64, "density_g_per_cm3": 3.36, "volume_Å3_per_atom": 10.29, "magnetic_order": "ferromagnetic", "kind_of_order_is_decided_in_this_method": false, "net_moment_μB_per_formula_unit": 4.0, "dimensions_of_bonding": 3, "is_polar": true, "nearest_neighbours_Å": {"Li–F": 1.89, "Mg–F": 1.96, "Fe–F": 1.99}, "neighbours": {"Li1": "6 F (3 at 1.89 to 1.93 and 3 at 2.16 to 2.25 Å) [LiF₆ octahedron, uneven bonds, angles 78 to 106°]", "Li2": "6 F at 1.91 to 2.29 Å [LiF₆ octahedron, uneven bonds, angles 74 to 105°]", "Mg": "6 F at 1.96 to 2.02 Å [MgF₆ octahedron, angles 82 to 98°]", "Fe": "6 F at 1.99 to 2.14 Å [FeF₆ octahedron, angles 82 to 101°]", "F1, F2, F3, F4 and F5": "2 Li (1 at 1.89 to 1.95 and 1 at 2.16 to 2.29 Å), 1 Mg at 1.96 to 2.02 Å and 1 Fe at 1.99 to 2.14 Å", "F6": "2 Li at 1.92 and 2.14 Å, 1 Mg at 2.00 Å and 1 Fe at 2.08 Å"}, "shortest_distances_of_other_pairs_Å": {"Li–Fe": 2.86, "Li–Mg": 2.87, "Mg–Fe": 3.66, "Li–Li": 3.67}, "lowest_mixture_of_other_formulas": [{"formula": "LiF", "space_group": "Fm-3m", "share_of_atoms": 0.4, "formation_energy_eV_per_atom": -3.182, "structure_is_from": "the Materials Project"}, {"formula": "FeF2", "space_group": "P4_2/mnm", "share_of_atoms": 0.3, "formation_energy_eV_per_atom": -2.537, "structure_is_from": "the Materials Project"}, {"formula": "MgF2", "space_group": "P4_2/mnm", "share_of_atoms": 0.3, "formation_energy_eV_per_atom": -3.849, "structure_is_from": "the Materials Project"}], "energy_above_that_mixture_meV_per_atom": 24}, "structure": {"cell": {"a": 5.064, "b": 5.07, "c": 5.441, "alpha": 116.76, "beta": 91.18, "gamma": 119.66}, "sites": [["Li", "1a", 0, 0, 0], ["Li", "1a", 0.4879, 0.9814, 0.4921], ["Mg", "1a", 0.6979, 0.4067, 0.1135], ["Fe", "1a", 0.2011, 0.4109, 0.62], ["F", "1a", 0.0927, 0.8898, 0.3214], ["F", "1a", 0.299, 0.9243, 0.8346], ["F", "1a", 0.4192, 0.5225, 0.3176], ["F", "1a", 0.607, 0.5329, 0.8336], ["F", "1a", 0.7939, 0.225, 0.332], ["F", "1a", 0.8956, 0.2116, 0.8323]], "relaxed_in": "r²SCAN+U (U = 2.5 eV on Fe)", "before_relaxation": {"source": "a calculated one from the Alexandria database", "space_group": "P1", "cell": {"a": 5.156, "b": 5.159, "c": 5.534, "alpha": 116.87, "beta": 90.99, "gamma": 119.73}, "sites": [["Li", "1a", 0, 0, 0], ["Li", "1a", 0.4889, 0.9842, 0.4934], ["Mg", "1a", 0.6992, 0.4081, 0.1149], ["Fe", "1a", 0.2013, 0.4111, 0.6194], ["F", "1a", 0.0907, 0.8918, 0.3236], ["F", "1a", 0.3041, 0.9238, 0.8364], ["F", "1a", 0.4214, 0.5216, 0.3206], ["F", "1a", 0.6041, 0.5312, 0.8356], ["F", "1a", 0.7975, 0.2297, 0.3334], ["F", "1a", 0.9006, 0.219, 0.8346]]}}, "notes_on_the_results": {"notes": ["The lowest orders that were compared lie within 1 meV per magnetic atom of each other, so in this method the crystal would order only below about 10 K, if at all, unless other pairs of spins couple more strongly.", "Through its 6 F, Li1 shares a face with 1 Fe, edges with 3 Mg, and corners with 6 Li (Li–F–Li 127 to 134°) and 3 Fe. Through its 6 F, Li2 shares a face with 1 Mg, edges with 3 Fe, and corners with 6 Li (Li–F–Li 127 to 134°) and 3 Mg. Through its 6 F, Mg shares a face with 1 Li, edges with 3 Li, and corners with 3 Li and 6 Fe. Through its 6 F, Fe shares a face with 1 Li, edges with 3 Li, and corners with 3 Li and 6 Mg.", "The magnetic order is undecided, since the lowest states are too close to rank with confidence.", "Occupations of the d shells' natural orbitals, out of 1 for each spin, with U = 2.5 eV on Fe: Fe, majority 1.00 × 5 and minority 1.00, 0.09, 0.06, 0.03 × 2.", "The electrons with a U may settle in several states, and this is the lowest that a search found in this cell.", "The band gap is indirect, from the zone-boundary point k = (0, 0, 0.5) to the zone-boundary point k = (0.5, 0, −0.5). Both edges of the gap belong to the minority spin. The least direct gap within one spin lies at the zone-boundary point k = (0.5, 0, −0.5). Here k is in the reciprocal axes of the conventional cell."]}, "run_times": {"relaxation_and_ground_state": ["The learned potential PET-OMat, first guess at the structure, which DFT may not use (10 atoms): 10 s on 4 vCPUs (AMD EPYC).", "r²SCAN+U single point, 17 runs: from 10 s (10 atoms, 60 k-points, light settings) to 58 s (10 atoms, 120 k-points, spin-polarised) on 4 vCPUs (Intel Xeon), summing to 8.7 min.", "r²SCAN+U search for the lowest filling of the orbitals, 2 runs (10 atoms, 3×3×3 k-mesh, spin-polarised, light settings): 33 to 60 s each on 4 vCPUs (Intel Xeon).", "r²SCAN+U relaxation, 4 runs (spin-polarised): from 23 s (10 atoms, 100 k-points, 7 steps) to 62 s (20 atoms, 192 k-points, 2 steps) on 16 vCPUs (Intel Xeon), summing to 3.1 min.", "r²SCAN+U single point with band energies, 2 runs (10 atoms, 384 k-points, spin-polarised): 25 s (bands at 22 k-points) and 53 s (bands at 260 k-points) on 16 vCPUs (Intel Xeon).", "Together these used 1.9 vCPU-hours."]}}